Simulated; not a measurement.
{"formula": "VCoIrZn", "space_group": "F-43m", "property": "plasma frequency and Fermi velocity", "method": {"name": "r²SCAN", "program": "The DFT code and BoltzTraP2 26.3.1", "known_error": "In our tests on 28 metals, its plasma frequencies missed the measured ones by 13% in the median and were mostly too high, most of all in the magnets Fe and FeSn, at 1.7 and 2.6 times the measured."}, "notes": ["BoltzTraP2 interpolated the bands from 468 irreducible k-points. The sums over the Fermi surface are at 300 K, without spin–orbit coupling. The plasma frequency is Drude's, unscreened. All electrons are taken to have one mean free path λ, which isn't calculated. Correlations that make electrons heavier are left out.", "These are the figures of the magnetic order that is given, and can change much with that order.", "The remaining notes are on the crystal's structure and ground state.", "r²SCAN can give a metal moments that are too large, or that the real one lacks, and can choose the wrong order."], "caution": "The crystal's structure or ground state is in some doubt; see the notes after the results.", "values": {"plasma_frequency_eV": 2.38, "rms_fermi_velocity_1e5_m_per_s": 2.65, "resistivity_times_mean_free_path_1e-16_ohm_m2": 23.9}, "structure": {"cell": {"a": 5.898}, "sites": [["V", "4a", 0, 0, 0], ["Co", "4c", 0.25, 0.25, 0.25], ["Ir", "4d", 0.75, 0.75, 0.75], ["Zn", "4b", 0.5, 0.5, 0.5]], "relaxed_in": "r²SCAN", "starting_structure": "a calculated one from the Alexandria database"}, "ground_state": {"method": "r²SCAN", "program": "dft", "energy_above_hull_meV_per_atom": 0, "magnetic_order": "antiferromagnetic"}, "notes_on_the_results": {"notes": ["On their own k-mesh, these sums have 0.40 states per eV and atom at the Fermi level.", "The remaining notes are on the crystal's structure and ground state.", "In its magnetic order, a distortion strains the crystal by up to 0.4%, which is averaged out in the structure that is given."]}, "run_times": {"this_property": ["r²SCAN single point with band energies, 5 runs (8 atoms, 864 k-points, spin-polarised): from 19 s (bands at 84 k-points) to 37 s (bands at 320 k-points) on 16 vCPUs (AMD EPYC), summing to 2.3 min.", "BoltzTraP2, band interpolation and Boltzmann transport, 3 runs (8 atoms, 10 bands): from 4 s (84 irreducible k-points) to 5 s (468 irreducible k-points) on 4 vCPUs (AMD EPYC), summing to 13 s.", "Together these used 38 vCPU-minutes."]}}